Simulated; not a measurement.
{"formula": "CsSr(N3)3", "space_group": "C2/c", "property": "Bader charges", "method": {"name": "r²SCAN, with Bader's analysis of the density", "program": "our DFT code", "known_error": "In our tests on over 100 crystals, our DFT code's and VASP's mean charges of an element differed by 0.01 e in the median, and by about 0.3 e at most, in perchlorates, where our DFT code's match a calculation with all the electrons."}, "notes": ["Sites are numbered by element in the order of the structure's list, and are given only where an element's atoms differ by 0.05 e or more.", "A Bader charge is not an oxidation state: in a salt it's usually smaller, and in an alloy it also counts how the atoms share the space.", "Our own script averages the atoms' charges, and gives any maximum of the density on a bond between two like atoms of a non-metal or metalloid to those atoms.", "The remaining notes are on the crystal's structure and ground state.", "r²SCAN makes azides too stable beside N₂. So an azide can seem stable though the real one would release energy by giving off N₂.", "The gap in r²SCAN is typically 20 to 30% too narrow, by our tests."], "values": {"mean_charges_e": {"Cs": 0.89, "Sr": 1.68, "N": -0.29}, "charges_of_unlike_sites_e": {"N1": -0.23, "N2": -0.31, "N3": -0.28, "N4": -0.24, "N5": -0.33}, "mean_basin_volumes_Å3": {"Cs": 35.4, "Sr": 17.6, "N": 14.3}}, "structure": {"cell": {"a": 9.162, "b": 10.19, "c": 9.04, "beta": 120.03}, "sites": [["Cs", "4e", 0, 0.2971, 0.25], ["Sr", "4e", 0, 0.7393, 0.25], ["N", "4a", 0, 0, 0], ["N", "8f", 0.0603, 0.1039, 0.5486], ["N", "8f", 0.1742, 0.4149, 0.6516], ["N", "8f", 0.1964, 0.4854, 0.102], ["N", "8f", 0.2181, 0.3842, 0.053]], "relaxed_in": "r²SCAN", "starting_structure": "a measured one from the Crystallography Open Database"}, "ground_state": {"method": "r²SCAN", "program": "our DFT code", "energy_above_hull_meV_per_atom": 36, "magnetic_order": "none"}, "run_times": {"this_property": ["Our DFT code, r²SCAN single point with Bader charges (22 atoms, 128 k-points): 13 s on 16 vCPUs (AMD EPYC)."]}}